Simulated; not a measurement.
{"subject": "A step of wet etching: the Si–O bond of Si(OH)₃–OCH₃, attacked in water by H₃PO₄, with 3 further water molecules", "context": "The cluster is a free molecule that stands for one site of deposited SiO₂, with no lattice to hold it. The etchant is met in hot phosphoric acid. Clusters and etchants are crossed systematically, so this needn't be a workable etch, and one step's rate isn't a film's etch rate.", "cluster_smiles": "C[O:2][Si:1](O)(O)O", "etchant_smiles": "[OH:3]P(O)(O)=O", "numbered_atoms": "1 is the centre, 2 leaves it, and 3 or an atom like it attacks. Protons on N, O, S and halogens are free to move, so the names are of the starting forms.", "total_charge": 0, "method": {"search": "A learned potential (OrbMol-v2), with a correction for the solvent that we fitted to DFT, searched at random for the complexes, intermediates and saddles, with protons passing directly or by way of the other molecules. It kept only paths on which the named etchant breaks the named bond, though a water may bind the centre too, and which leave the cluster's other bonds whole. So an attack by another of the molecules, on another bond or on a capping group may be faster. Most of that search ran on a quicker network that we taught to copy the potential, which then refined the lowest. All structures are closed shells, so no path by way of radicals, or of the solid's own electrons and holes, was searched.", "structures_and_vibrations": "B3LYP-D4 in PySCF, in a C-PCM continuum of water with SMD's radii (but at least 2 Å for metals), then converged the lowest candidates, followed each saddle downhill to both its ends by relaxations in short steps, and gave the vibrations, by differences of its forces. Its basis is def2-SVP on H to F, and def2-TZVP on heavier atoms without the main groups' f functions, with diffuse functions on N, chalcogens and halogens. Every structure, vibration and energy here is from DFT or beyond. ", "energies": "Final energies are single points by PySCF, in the def2-TZVPD basis with density fitting, in SMD's continuum of water at 25 °C, with SMD18's radii for Br and I and at least 2 Å for each metal. Elements past Kr have def2's scalar-relativistic core potentials, and there is no other relativity, no spin–orbit coupling and no counterpoise correction. The second continuum is C-PCM, with 1.2 times the van der Waals radii (1.32 Å for H, and at least 2.4 Å for metals) and no surface tensions. The values in a vacuum are on the same structures. There most ions with two or more negative charges don't bind their last electrons, which only the basis holds in. CCSD(T) is a composite estimate of its basis limit in a vacuum, with ωB97M-V's solvation energy added: Hartree–Fock in quadruple zeta, MP2's correlation extrapolated from triple and quadruple zeta (both by PySCF), and Psi4's DLPNO-CCSD(T) less its local MP2 in triple zeta, with its normal cut-offs, but for a tight one on pairs and looser ones on triples. The bases are jun-cc-pV(n+d)Z for H, B to F and Al to Cl, cc-pwCVnZ for the d block, and aug-cc-pwCVnZ less its highest diffuse shell for the heavier p block, with core potentials from Cu on. The d block's outer cores and the heavier p block's d shells are correlated, and other cores are frozen. On 14 small reactions of ours, the local approximation was 0.014 eV (0.6% of their mean size) from canonical CCSD(T) on average, and at most 0.04 eV (3%), and bound every complex a little too weakly.", "charges_and_bond_orders": "Charges, Wiberg's bond orders (both in intrinsic atomic orbitals) and frontier levels are ωB97M-V's in SMD. Atoms are numbered by their lines in that point's own structure, and angles are in degrees.", "free_energies": "A free energy adds to each method's energy the zero-point and thermal terms of a rigid rotor and harmonic oscillator, with Grimme's free-rotor entropy for soft modes, at 1 mol/L. Each state is the lowest arrangement that was found for it, with no symmetry number or entropy of conformers, so values are for one bond. Changes of conformer and of hydrogen bonds, the moves of protons away from an intermediate's centre or within the reactants' and products' complexes, and a metal's uptake of water are all taken to be fast.", "barriers_and_rates": "The barrier is the largest rise in free energy along the path, from the separate reactants, their complex, or any intermediate that is reached before that rise's top. B3LYP-D4, with estimated thermal terms, judges which minima off the path are so reached. But where such a minimum seemed deep enough to raise the barrier, and its way in lay within about 30 kJ/mol of that top, ωB97M-V at 25 °C settles it for all methods. Every method's barrier is along the path that is lowest by ωB97M-V, which needn't be its own lowest. Rates are Eyring's, with no tunnelling or recrossing. The continuum is that of pure water at 25 °C at every temperature, which is a rough stand-in for a hot or concentrated bath, and its own entropy is counted in the energy. Bringing molecules together costs a gas's entropy here, so a barrier from the separate reactants probably grows too fast with temperature, by roughly 15 kJ/mol in 100 K, and these rates give no reliable activation energy."}, "known_errors": "These calculations missed their check against measurements, in every method. On 31 measured rates of molecules in water, ωB97M-V's barriers are 13 kJ/mol (17%) off on average, which is over a hundredfold in rate. It orders 49 of 53 clearly different pairs of molecules' rates rightly, but its differences are about as far off as the measured ones are large. Against 19 etch rates of Si, Ge and their compounds, each taken as one site's barrier, it's 27 kJ/mol (30%) off, and orders only 16 of 21 clear pairs rightly, so it doesn't predict selectivities. Its 22 activation energies are 30 kJ/mol (51%) too low on average. No molecule tested an oxidation, fluoride's attack on Si, or any bond of Si or Ge but Si–O, and nothing tested HfO₂, ZrO₂, a low-k film or any III–V compound but AlN. For Si–O bonds, ωB97M-V's barriers are 13 kJ/mol (19%) too high on average for four methylsiloxanes with H₃O⁺ and OH⁻, but 30 (30%) too low against six etch rates of silica. In our own tests, three new searches in place of the one, with an earlier and less thorough way of following them up, moved 102 barriers by 4 kJ/mol (6%) on average, 13 of them by over 10, and by at most 26. Converging and vibrating the structures again in a triple-zeta basis on every atom moved 21 smaller cases' barriers by 1.2 kJ/mol (1.4%) on average, and by at most 4. The forces leave out the grid's response. Adding it, on a finer grid, moved 34 structures' free energies by 0.3 kJ/mol on average (0.4% of a typical barrier), and by at most 3.", "separate_reactants": {"about": "The zero of every level is the cluster alone at 1 mol/L, and the etchant together with its waters at 1 mol/L, each in the continuum.", "cluster": {"centre": "Si3", "centre's_charge": 1.97, "centre's_neighbours": [{"atoms": "Si3–O2", "group": "O(C), which leaves", "length_ang": 1.628, "bond_order": 0.73, "charge": -0.78, "hydrogen_bonds_accepted": 0}, {"atoms": "Si3–O4", "group": "OH", "length_ang": 1.635, "bond_order": 0.75, "charge": -0.92, "hydrogen_bonds_accepted": 0, "angle_from_the_leaving_atom": 114}, {"atoms": "Si3–O5", "group": "OH", "length_ang": 1.634, "bond_order": 0.75, "charge": -0.92, "hydrogen_bonds_accepted": 0, "angle_from_the_leaving_atom": 108}, {"atoms": "Si3–O6", "group": "OH", "length_ang": 1.634, "bond_order": 0.75, "charge": -0.92, "hydrogen_bonds_accepted": 0, "angle_from_the_leaving_atom": 107}], "highest_filled_eV": -10.908, "lowest_empty_eV": 0.678}, "etchant_with_its_waters": {"molecules": "H₃PO₄ + 3 H₂O", "highest_filled_eV": -11.023, "imaginary_modes_counted_as_real_per_cm": ["14i"]}}, "mechanism": "associative: the centre takes a new group, and the bond breaks afterwards", "lowest_path_found": [{"point": "the reactants' complex", "molecules": "SiCH₆O₄ + H₃PO₄ + 3 H₂O", "free_energy_at_25_C_kJ_per_mol": {"ωB97M-V": 8.7, "PBE0-D3(BJ)": 1.4, "r²SCAN-D4": -0.4, "LC-ωPBE-D3(BJ)": 8.3, "ωB97M-V in C-PCM": 4.3}, "energy_without_thermal_terms_by_ωB97M-V_kJ_per_mol": -57.0, "centre": "Si3", "centre's_charge": 1.94, "centre's_neighbours": [{"atoms": "Si3–O2", "group": "O(C), which leaves", "length_ang": 1.658, "bond_order": 0.66, "charge": -0.73, "hydrogen_bonds_accepted": 1}, {"atoms": "Si3–O4", "group": "OH", "length_ang": 1.627, "bond_order": 0.77, "charge": -0.93, "hydrogen_bonds_accepted": 0, "angle_from_the_leaving_atom": 105}, {"atoms": "Si3–O5", "group": "OH", "length_ang": 1.626, "bond_order": 0.77, "charge": -0.94, "hydrogen_bonds_accepted": 0, "angle_from_the_leaving_atom": 111}, {"atoms": "Si3–O6", "group": "OH", "length_ang": 1.63, "bond_order": 0.77, "charge": -0.91, "hydrogen_bonds_accepted": 0, "angle_from_the_leaving_atom": 112}]}, {"point": "saddle 1", "what": "Between the two ends of its descents, Si3–O11 forms.", "unstable_mode_per_cm": "123i", "that_mode_mostly_changes": ["Si3–O11"], "free_energy_at_25_C_kJ_per_mol": {"ωB97M-V": 50.6, "PBE0-D3(BJ)": 49.1, "r²SCAN-D4": 43.5, "LC-ωPBE-D3(BJ)": 51.9, "ωB97M-V in C-PCM": 44.9}, "energy_without_thermal_terms_by_ωB97M-V_kJ_per_mol": -18.5, "note": "By ωB97M-V, with the thermal terms, it lies under a neighbouring minimum, and so is no barrier from that side.", "centre": "Si3", "centre's_charge": 1.89, "centre's_neighbours": [{"atoms": "Si3–O2", "group": "O(C), which leaves", "length_ang": 1.684, "bond_order": 0.63, "charge": -0.72, "hydrogen_bonds_accepted": 2}, {"atoms": "Si3–O4", "group": "OH", "length_ang": 1.648, "bond_order": 0.75, "charge": -0.91, "hydrogen_bonds_accepted": 0, "angle_from_the_leaving_atom": 115}, {"atoms": "Si3–O5", "group": "OH", "length_ang": 1.663, "bond_order": 0.7, "charge": -0.87, "hydrogen_bonds_accepted": 1, "angle_from_the_leaving_atom": 116}, {"atoms": "Si3–O6", "group": "OH", "length_ang": 1.679, "bond_order": 0.67, "charge": -0.94, "hydrogen_bonds_accepted": 0, "angle_from_the_leaving_atom": 102}, {"atoms": "Si3–O11", "group": "O(P)", "length_ang": 2.171, "bond_order": 0.27, "charge": -1.0, "hydrogen_bonds_accepted": 0, "angle_from_the_leaving_atom": 83}]}, {"point": "intermediate 1", "what": "an adduct", "molecules": "SiCH₉PO₈ + 3 H₂O", "free_energy_at_25_C_kJ_per_mol": {"ωB97M-V": 51.7, "PBE0-D3(BJ)": 44.9, "r²SCAN-D4": 40.4, "LC-ωPBE-D3(BJ)": 49.4, "ωB97M-V in C-PCM": 41.6}, "energy_without_thermal_terms_by_ωB97M-V_kJ_per_mol": -19.0, "centre": "Si3", "centre's_charge": 1.87, "centre's_neighbours": [{"atoms": "Si3–O2", "group": "O(C), which leaves", "length_ang": 1.72, "bond_order": 0.61, "charge": -0.79, "hydrogen_bonds_accepted": 0}, {"atoms": "Si3–O4", "group": "OH", "length_ang": 1.681, "bond_order": 0.68, "charge": -0.87, "hydrogen_bonds_accepted": 1, "angle_from_the_leaving_atom": 97}, {"atoms": "Si3–O5", "group": "OH", "length_ang": 1.69, "bond_order": 0.66, "charge": -0.86, "hydrogen_bonds_accepted": 1, "angle_from_the_leaving_atom": 96}, {"atoms": "Si3–O6", "group": "OH", "length_ang": 1.68, "bond_order": 0.68, "charge": -0.87, "hydrogen_bonds_accepted": 1, "angle_from_the_leaving_atom": 91}, {"atoms": "Si3–O11", "group": "O(P)", "length_ang": 1.877, "bond_order": 0.42, "charge": -0.97, "hydrogen_bonds_accepted": 0, "angle_from_the_leaving_atom": 177}]}, {"point": "saddle 2", "what": "Between the two ends of its descents, H24 moves from O12 to O2.", "unstable_mode_per_cm": "262i", "that_mode_mostly_changes": ["O2–H24", "O12–H24"], "free_energy_at_25_C_kJ_per_mol": {"ωB97M-V": 66.8, "PBE0-D3(BJ)": 62.5, "r²SCAN-D4": 54.6, "LC-ωPBE-D3(BJ)": 63.3, "ωB97M-V in C-PCM": 63.4}, "energy_without_thermal_terms_by_ωB97M-V_kJ_per_mol": -1.8, "centre": "Si3", "centre's_charge": 1.87, "centre's_neighbours": [{"atoms": "Si3–O2", "group": "O(C), which leaves", "length_ang": 1.733, "bond_order": 0.57, "charge": -0.65, "hydrogen_bonds_accepted": 1}, {"atoms": "Si3–O4", "group": "OH", "length_ang": 1.684, "bond_order": 0.68, "charge": -0.88, "hydrogen_bonds_accepted": 1, "angle_from_the_leaving_atom": 121}, {"atoms": "Si3–O5", "group": "OH", "length_ang": 1.678, "bond_order": 0.69, "charge": -0.88, "hydrogen_bonds_accepted": 1, "angle_from_the_leaving_atom": 116}, {"atoms": "Si3–O6", "group": "OH", "length_ang": 1.716, "bond_order": 0.64, "charge": -0.94, "hydrogen_bonds_accepted": 0, "angle_from_the_leaving_atom": 95}, {"atoms": "Si3–O11", "group": "O(P)", "length_ang": 1.808, "bond_order": 0.47, "charge": -0.99, "hydrogen_bonds_accepted": 0, "angle_from_the_leaving_atom": 84}], "other_changing_bonds": [{"atoms": "O2–H24", "length_ang": 1.282, "bond_order": 0.34}, {"atoms": "O12–H24", "length_ang": 1.149, "bond_order": 0.48}]}, {"point": "intermediate 2", "what": "an adduct", "molecules": "SiCH₉PO₈ + 3 H₂O", "free_energy_at_25_C_kJ_per_mol": {"ωB97M-V": 48.2, "PBE0-D3(BJ)": 45.4, "r²SCAN-D4": 39.6, "LC-ωPBE-D3(BJ)": 47.3, "ωB97M-V in C-PCM": 46.0}, "energy_without_thermal_terms_by_ωB97M-V_kJ_per_mol": -31.6, "centre": "Si3", "centre's_charge": 1.89, "centre's_neighbours": [{"atoms": "Si3–O2", "group": "OH(C), which leaves", "length_ang": 1.962, "bond_order": 0.36, "charge": -0.57, "hydrogen_bonds_accepted": 0}, {"atoms": "Si3–O4", "group": "OH", "length_ang": 1.657, "bond_order": 0.73, "charge": -0.91, "hydrogen_bonds_accepted": 0, "angle_from_the_leaving_atom": 86}, {"atoms": "Si3–O5", "group": "OH", "length_ang": 1.653, "bond_order": 0.75, "charge": -0.9, "hydrogen_bonds_accepted": 0, "angle_from_the_leaving_atom": 87}, {"atoms": "Si3–O6", "group": "OH", "length_ang": 1.739, "bond_order": 0.58, "charge": -0.86, "hydrogen_bonds_accepted": 2, "angle_from_the_leaving_atom": 177}, {"atoms": "Si3–O11", "group": "O(P)", "length_ang": 1.674, "bond_order": 0.61, "charge": -0.98, "hydrogen_bonds_accepted": 0, "angle_from_the_leaving_atom": 84}]}, {"point": "saddle 3", "what": "Between the two ends of its descents, Si3–O2 breaks.", "unstable_mode_per_cm": "130i", "that_mode_mostly_changes": ["O2–Si3"], "free_energy_at_25_C_kJ_per_mol": {"ωB97M-V": 47.8, "PBE0-D3(BJ)": 46.9, "r²SCAN-D4": 42.4, "LC-ωPBE-D3(BJ)": 50.1, "ωB97M-V in C-PCM": 44.4}, "energy_without_thermal_terms_by_ωB97M-V_kJ_per_mol": -27.0, "note": "By ωB97M-V, with the thermal terms, it lies under a neighbouring minimum, and so is no barrier from that side.", "centre": "Si3", "centre's_charge": 1.91, "centre's_neighbours": [{"atoms": "Si3–O2", "group": "OH(C), which leaves", "length_ang": 2.29, "bond_order": 0.21, "charge": -0.59, "hydrogen_bonds_accepted": 0}, {"atoms": "Si3–O4", "group": "OH", "length_ang": 1.641, "bond_order": 0.75, "charge": -0.9, "hydrogen_bonds_accepted": 0, "angle_from_the_leaving_atom": 81}, {"atoms": "Si3–O5", "group": "OH", "length_ang": 1.636, "bond_order": 0.77, "charge": -0.9, "hydrogen_bonds_accepted": 0, "angle_from_the_leaving_atom": 80}, {"atoms": "Si3–O6", "group": "OH", "length_ang": 1.696, "bond_order": 0.64, "charge": -0.87, "hydrogen_bonds_accepted": 2, "angle_from_the_leaving_atom": 177}, {"atoms": "Si3–O11", "group": "O(P)", "length_ang": 1.655, "bond_order": 0.64, "charge": -0.97, "hydrogen_bonds_accepted": 0, "angle_from_the_leaving_atom": 81}]}, {"point": "the products' complex", "molecules": "SiH₅PO₇ + CH₄O + 3 H₂O", "free_energy_at_25_C_kJ_per_mol": {"ωB97M-V": 10.8, "PBE0-D3(BJ)": 2.4, "r²SCAN-D4": 1.2, "LC-ωPBE-D3(BJ)": 10.7, "ωB97M-V in C-PCM": 9.5}, "energy_without_thermal_terms_by_ωB97M-V_kJ_per_mol": -58.9, "centre": "Si3", "centre's_charge": 1.96, "centre's_neighbours": [{"atoms": "Si3–O2", "group": "OH(C), which leaves", "length_ang": 3.642, "bond_order": 0, "charge": -0.57, "hydrogen_bonds_accepted": 2}, {"atoms": "Si3–O4", "group": "OH", "length_ang": 1.631, "bond_order": 0.76, "charge": -0.91, "hydrogen_bonds_accepted": 0}, {"atoms": "Si3–O5", "group": "OH", "length_ang": 1.617, "bond_order": 0.79, "charge": -0.94, "hydrogen_bonds_accepted": 0}, {"atoms": "Si3–O6", "group": "OH", "length_ang": 1.623, "bond_order": 0.79, "charge": -0.94, "hydrogen_bonds_accepted": 0}, {"atoms": "Si3–O11", "group": "O(P)", "length_ang": 1.663, "bond_order": 0.64, "charge": -0.98, "hydrogen_bonds_accepted": 0}]}], "barrier": {"at_25_C_kJ_per_mol": {"ωB97M-V": 66.8, "PBE0-D3(BJ)": 62.5, "r²SCAN-D4": 55.0, "LC-ωPBE-D3(BJ)": 63.3, "ωB97M-V in C-PCM": 63.4}, "range_over_the_methods_kJ_per_mol": 11.8, "that_range_as_percent_of_ωB97M-V's_barrier": 18, "by_ωB97M-V_it_runs": "from the separate reactants to saddle 2", "its_parts_by_ωB97M-V_kJ_per_mol": {"energy_in_a_vacuum": -74.3, "the_continuum": 72.5, "zero_point_energy": 7.8, "thermal_enthalpy": -6.0, "minus_T_times_entropy": 66.7}, "the_same_rise_by_the_structures'_B3LYP-D4_kJ_per_mol": 63.8}, "rates": [{"celsius": 25, "barrier_by_ωB97M-V_kJ_per_mol": 66.8, "log10_of_the_rate_per_second_with_1_mol_per_L_of_etchant": {"ωB97M-V": 1.1, "PBE0-D3(BJ)": 1.8, "r²SCAN-D4": 3.2, "LC-ωPBE-D3(BJ)": 1.7, "ωB97M-V in C-PCM": 1.7}, "log10_of_the_dilute_rate_constant_from_the_separate_reactants_by_ωB97M-V_L_per_mol_s": 1.1}, {"celsius": 80, "barrier_by_ωB97M-V_kJ_per_mol": 79.1, "log10_of_the_rate_per_second_with_1_mol_per_L_of_etchant": {"ωB97M-V": 1.2, "PBE0-D3(BJ)": 1.8, "r²SCAN-D4": 3.0, "LC-ωPBE-D3(BJ)": 1.7, "ωB97M-V in C-PCM": 1.7}}, {"celsius": 160, "barrier_by_ωB97M-V_kJ_per_mol": 97.0, "log10_of_the_rate_per_second_with_1_mol_per_L_of_etchant": {"ωB97M-V": 1.3, "PBE0-D3(BJ)": 1.8, "r²SCAN-D4": 2.7, "LC-ωPBE-D3(BJ)": 1.7, "ωB97M-V in C-PCM": 1.7}}], "net_reaction": {"about": "That bond's reaction with the neutral reagent, between separate molecules in the continuum with no explicit water, each at 1 mol/L but for water, which is pure. Against eight measured equilibria, ωB97M-V's net reactions are 28 kJ/mol (109%) too favourable for the four in which HF replaces a borate's OH, and 6 (47%) off on average for the rest.", "smiles": "CO[Si](O)(O)O + O=P(O)(O)O >> CO + O=P(O)(O)O[Si](O)(O)O", "free_energy_at_25_C_kJ_per_mol": {"ωB97M-V": -1.9, "PBE0-D3(BJ)": -3.3, "r²SCAN-D4": -2.0, "LC-ωPBE-D3(BJ)": -3.7, "CCSD(T)": -2.7, "ωB97M-V in C-PCM": -3.7}, "energy_without_thermal_terms_by_ωB97M-V_kJ_per_mol": -9.9}, "other_saddles_or_held_points": {"about": "These are the structures' own B3LYP-D4 energies, with no thermal terms, above the reactants' complex. None is on the paths above.", "list": [{"between": ["an adduct", "an adduct"], "is_a_saddle": true, "energy_kJ_per_mol": 44.9, "changing_bonds_ang": ["O–H 1.26", "O–H 1.51", "O–H 1.16", "O–H 1.04"]}, {"between": ["the products' complex", "an adduct"], "is_a_saddle": true, "energy_kJ_per_mol": 50.4, "changing_bonds_ang": ["O–Si 2.01", "O–H 1.29", "O–H 1.49", "O–H 1.14", "O–H 1.04"]}, {"between": ["intermediate 2", "an adduct"], "is_a_saddle": true, "energy_kJ_per_mol": 52.3, "changing_bonds_ang": ["O–H 1.17", "O–H 1.26"]}, {"between": ["the reactants' complex", "intermediate 2"], "is_a_saddle": true, "energy_kJ_per_mol": 65.1, "changing_bonds_ang": ["O–H 1.41", "Si–O 2.28", "O–H 1.07"]}, {"between": ["the reactants' complex", "an adduct"], "is_a_saddle": true, "energy_kJ_per_mol": 70.2, "changing_bonds_ang": ["Si–O 2.28", "O–H 1.46", "O–H 1.05"]}, {"between": ["intermediate 1", "a side reaction's product"], "is_a_saddle": true, "energy_kJ_per_mol": 72.4, "changing_bonds_ang": ["Si–O 1.83", "O–H 1.29", "O–H 1.14"]}]}, "starts_in_the_search": 9843, "series": ["Si(OH)₃ bound to a precursor's leftover group, in which what changes is the group that leaves", "Si(OH)₃–OCH₃ with each etchant"], "structures_ang": {"the separate cluster": ["C 0.261 1.029 1.605", "O 0.494 -0.170 0.859", "Si -0.060 -0.488 -0.638", "O -1.689 -0.574 -0.744", "O 0.528 -1.945 -1.089", "O 0.415 0.753 -1.590", "H 0.673 1.904 1.078", "H -0.818 1.183 1.771", "H 0.762 0.927 2.577", "H -2.152 -1.304 -0.304", "H 1.480 -2.113 -1.018", "H 0.107 0.798 -2.508"], "the reactants' complex": ["C -2.079 1.337 1.126", "O -1.382 0.085 1.227", "Si -2.056 -1.401 0.931", "O -0.812 -2.448 0.991", "O -2.863 -1.390 -0.481", "O -3.191 -1.788 2.035", "O 1.872 0.915 -1.225", "P 1.827 -0.252 -0.180", "O 1.095 -1.463 -0.664", "O 3.316 -0.573 0.139", "O 1.217 0.313 1.159", "O 4.866 1.314 0.960", "O -0.986 -1.073 -2.414", "O -0.404 1.586 -2.213", "H -2.859 1.403 1.900", "H -1.347 2.141 1.276", "H -2.539 1.442 0.131", "H -0.036 -2.222 0.418", "H -2.294 -1.301 -1.288", "H -2.953 -1.791 2.974", "H 0.964 1.223 -1.591", "H 0.212 0.249 1.222", "H 3.908 0.194 0.462", "H 4.833 2.086 0.372", "H 4.587 1.651 1.828", "H -0.975 -1.578 -3.241", "H -0.164 -1.317 -1.922", "H -0.761 0.680 -2.380", "H -0.996 1.979 -1.551"], "saddle 1": ["C -0.687 -2.485 -0.696", "O -0.391 -1.087 -0.509", "Si -1.498 0.148 -0.807", "O -1.056 1.220 -1.979", "O -2.474 0.568 0.472", "O -2.689 -0.668 -1.664", "O 2.299 1.768 1.240", "P 0.931 1.059 1.415", "O 1.186 -0.498 1.494", "O 0.470 1.559 2.815", "O -0.062 1.324 0.320", "O -2.030 1.129 3.094", "O 3.632 1.049 -0.787", "O 1.984 -0.682 -2.026", "H -0.869 -2.702 -1.757", "H -1.564 -2.778 -0.103", "H 0.191 -3.049 -0.354", "H -0.343 1.821 -1.719", "H -3.392 0.280 0.349", "H -2.472 -0.934 -2.568", "H 2.863 1.472 0.417", "H 0.641 -0.932 0.773", "H -0.529 1.385 3.005", "H -2.244 0.895 2.154", "H -2.221 0.329 3.609", "H 3.050 0.399 -1.270", "H 4.425 0.550 -0.533", "H 1.684 -0.352 -2.887", "H 1.164 -0.787 -1.498"], "intermediate 1": ["C -2.221 -1.268 -2.530", "O -2.397 -0.534 -1.333", "Si -1.131 0.096 -0.354", "O -0.447 1.085 -1.528", "O -0.375 -1.388 -0.065", "O -2.245 0.709 0.746", "O 2.490 1.208 1.792", "P 1.162 0.429 1.845", "O 1.472 -1.102 1.674", "O 0.627 0.711 3.273", "O 0.175 0.839 0.772", "O -1.895 0.583 3.413", "O 3.879 0.986 -0.269", "O 2.149 0.585 -2.265", "H -3.209 -1.487 -2.963", "H -1.705 -2.230 -2.356", "H -1.637 -0.705 -3.283", "H -0.948 1.115 -2.356", "H -0.834 -2.178 -0.384", "H -3.156 0.522 0.473", "H 3.086 1.094 0.926", "H 0.817 -1.482 1.003", "H -0.405 0.627 3.387", "H -2.109 0.612 2.442", "H -2.215 -0.278 3.726", "H 3.251 0.804 -1.027", "H 4.461 0.212 -0.216", "H 1.220 0.771 -1.982", "H 2.141 -0.339 -2.558"], "saddle 2": ["C -2.890 0.996 -0.374", "O -1.537 0.883 0.097", "Si -0.208 0.126 -0.718", "O 0.821 1.020 -1.707", "O 0.191 -1.415 -0.185", "O -1.132 -0.372 -2.075", "O 3.030 1.049 1.686", "P 1.607 0.402 1.862", "O 1.799 -1.168 1.787", "O 1.004 0.836 3.162", "O 0.758 0.803 0.652", "O -1.423 1.512 2.441", "O 3.441 1.274 -0.881", "O -0.665 -3.597 -1.560", "H -3.446 1.570 0.379", "H -3.349 0.004 -0.486", "H -2.917 1.528 -1.334", "H 0.615 0.935 -2.650", "H -0.111 -2.191 -0.717", "H -1.823 -1.029 -1.917", "H 3.293 1.116 0.705", "H 1.217 -1.517 1.034", "H -0.514 1.262 2.823", "H -1.447 1.208 1.334", "H -2.091 0.994 2.923", "H 2.522 1.183 -1.238", "H 3.943 0.544 -1.276", "H -0.234 -4.413 -1.259", "H -0.453 -3.543 -2.505"], "intermediate 2": ["C -2.432 -1.894 1.642", "O -1.891 -0.954 0.697", "Si -0.079 -1.063 -0.049", "O 0.408 -1.336 1.510", "O -0.641 -2.270 -1.029", "O 1.501 -1.086 -0.772", "O 0.615 2.435 -1.777", "P 0.040 2.027 -0.379", "O -1.107 2.888 0.005", "O 1.173 2.133 0.699", "O -0.363 0.522 -0.509", "O -2.992 1.341 1.162", "O 1.841 0.507 -2.953", "O 3.274 0.702 0.264", "H -2.073 -1.668 2.657", "H -2.109 -2.901 1.353", "H -3.528 -1.836 1.605", "H 1.365 -1.449 1.612", "H -1.581 -2.490 -0.966", "H 1.872 -1.971 -0.906", "H 1.143 1.710 -2.275", "H -2.358 2.004 0.785", "H 2.046 1.631 0.519", "H -2.275 -0.030 0.877", "H -3.023 1.525 2.114", "H 2.790 0.668 -3.070", "H 1.774 -0.163 -2.225", "H 3.841 1.058 -0.438", "H 2.771 -0.041 -0.154"], "saddle 3": ["C -2.489 -1.870 1.811", "O -2.035 -1.088 0.707", "Si 0.129 -1.108 -0.045", "O 0.407 -1.317 1.559", "O -0.498 -2.315 -0.954", "O 1.700 -1.104 -0.682", "O 0.624 2.379 -1.742", "P 0.020 1.958 -0.362", "O -1.182 2.758 -0.030", "O 1.108 2.119 0.754", "O -0.299 0.425 -0.495", "O -3.260 1.287 0.887", "O 2.087 0.574 -2.847", "O 3.337 0.879 0.386", "H -2.149 -1.442 2.768", "H -2.079 -2.883 1.707", "H -3.589 -1.928 1.806", "H 1.343 -1.386 1.802", "H -1.442 -2.482 -0.818", "H 2.134 -1.967 -0.765", "H 1.240 1.700 -2.201", "H -2.563 1.897 0.537", "H 2.023 1.691 0.595", "H -2.464 -0.190 0.745", "H -3.994 1.350 0.256", "H 3.024 0.820 -2.897", "H 2.037 -0.121 -2.148", "H 3.888 1.283 -0.303", "H 2.944 0.079 -0.031"], "the products' complex": ["C 2.787 -2.271 -0.299", "O 1.425 -1.857 -0.153", "Si -0.702 0.204 1.966", "O -1.754 -0.051 3.186", "O 0.441 -0.924 2.154", "O -0.097 1.710 1.970", "O -2.175 1.443 -1.412", "P -1.422 0.227 -1.022", "O 0.111 0.283 -1.375", "O -1.968 -1.066 -1.692", "O -1.506 -0.043 0.531", "O 1.253 2.556 -1.137", "O -1.017 3.452 0.112", "O -0.805 -3.214 -0.928", "H 2.947 -3.120 0.380", "H 3.474 -1.455 -0.026", "H 2.988 -2.591 -1.333", "H -2.366 0.658 3.432", "H 0.882 -1.293 1.342", "H -0.466 2.402 1.363", "H -1.476 4.285 0.294", "H 0.577 1.201 -1.304", "H -1.535 -1.951 -1.387", "H 1.437 2.970 -1.995", "H 0.059 -2.860 -0.595", "H 0.539 3.098 -0.728", "H -1.613 2.908 -0.454", "H -1.241 -3.605 -0.155", "H 1.225 -1.095 -0.736"]}, "run_times": ["search by a learned potential (OrbMol-v2) plus a model of solvation (29 atoms): 662 s on 32 vCPUs (AMD EPYC).", "convergence of saddles, with the descents to their ends, by B3LYP-D4 in C-PCM water, in PySCF, 8 runs (29 atoms): 526 to 1,580 s each on 16 vCPUs (AMD EPYC).", "relaxation of the lowest candidates by B3LYP-D4 in C-PCM water, in PySCF, 5 runs (29 atoms): 157 to 626 s each on 16 vCPUs (AMD EPYC, Intel Xeon).", "vibrations by B3LYP-D4 in C-PCM water, in PySCF, 8 runs (29 atoms): 561 to 927 s each on 32 vCPUs (AMD EPYC, Intel Xeon).", "def2-TZVPD single points in PySCF, in four functionals in SMD water, and in ωB97M-V also in C-PCM and a vacuum, 11 runs (29 atoms): 620 to 1,075 s each on 8 vCPUs (AMD EPYC, Intel Xeon).", "search by a learned potential (OrbMol-v2) plus a model of solvation, 4 runs (12 to 17 atoms): 44 to 428 s each on 16 vCPUs (AMD EPYC, Intel Xeon).", "relaxation of the lowest candidates by B3LYP-D4 in C-PCM water, in PySCF, 5 runs (6 to 17 atoms): 15 to 276 s each on 4 vCPUs (AMD EPYC, Intel Xeon).", "vibrations by B3LYP-D4 in C-PCM water, in PySCF, 3 runs (6 to 12 atoms): 18 to 253 s each on 4 vCPUs (AMD EPYC, Intel Xeon).", "vibrations by B3LYP-D4 in C-PCM water, in PySCF, 3 runs (14 to 17 atoms): 196 to 213 s each on 16 vCPUs (AMD EPYC).", "def2-TZVPD single points in PySCF, in four functionals in SMD water, and in ωB97M-V also in C-PCM and a vacuum, 6 runs (6 to 17 atoms): 33 to 293 s each on 4 vCPUs (AMD EPYC, Intel Xeon).", "search by a learned potential (OrbMol-v2) plus a model of solvation, 2 runs (6 to 8 atoms): 13 to 161 s each on 4 vCPUs (AMD EPYC).", "relaxation of the lowest candidates by B3LYP-D4 in C-PCM water, in PySCF (14 atoms): 173 s on 8 vCPUs (Intel Xeon)."]}